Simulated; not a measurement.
{"formula": "TiVCP", "space_group": "P6_3mc", "property": "optical response and colour of a metal", "method": {"name": "r²SCAN", "program": "dft", "known_error": "In our tests on 21 metals, its reflectance near 633 nm missed the measured one by 4 percentage points in the median, but by 19 to 28 in copper, TiN and AuAl₂, and in an earlier test by 38 in VN."}, "notes": ["The spectrum is that of independent particles, without local fields or spin–orbit coupling. The free electrons' damping isn't calculated, but taken as 0.1 eV. The transitions between bands are smeared by 0.1 eV, and their lifetimes, which would smooth peaks and dips, are left out.", "A reflectance is a flat surface's at normal incidence, and the colour is that of its mirror reflection in daylight. They and ε are means over polarisations. The film is free-standing and has that mean ε, and the sunlight is AM1.5G. The sphere is far smaller than the wavelength, and a value for a range is a mean over photon energy.", "The lowest plasmon is taken as the first energy at which ε₁ rises through zero with an ε₂ under 2, or under 5 if that zero is sharp. The strongest peak of energy loss can lie far higher. Over 8 eV ε₁ often grazes zero, so the plasmon can be many eV wide, and another zero could have counted. Its energy hasn't been tested against measurement."], "values": {"unscreened_plasma_energy_of_free_electrons_eV": 2.38, "least_unscreened_plasma_energy_over_polarisations_eV": 2.3, "polarisation_of_plasmon_and_onset": "none, as they are those of the mean ε", "lowest_plasmon_eV": 21.74, "interband_onset_eV": null, "reflectance_percent": {"450 nm": 45, "550 nm": 51, "633 nm": 53, "650 nm": 53}, "permittivity_at_633_nm": {"ε1": 3.3, "ε2": 21}, "interband_ε2": {"0.5 eV": 64, "0.75 eV": 52, "1 eV": 43, "1.25 eV": 33, "1.5 eV": 26, "2 eV": 21, "3 eV": 15, "5 eV": 12}, "colour_CIELAB": {"L*": 76, "a*": 0, "b*": 5, "C*": 5}, "sunlight_absorbed_by_an_opaque_piece_percent": 45, "daylight_through_a_10_nm_film_percent": 24, "width_of_hyperbolic_range_eV": 0.0, "absorption_of_a_small_sphere_in_water_um2_per_um3": {"400 to 700 nm": 13, "700 to 1350 nm": 4.7}, "mean_interband_ε2_from_800_to_2500_nm": 42}, "structure": {"cell": {"a": 3.118, "c": 11.154}, "sites": [["Ti", "2b", "1/3", "2/3", 0], ["V", "2b", "1/3", "2/3", 0.3009], ["C", "2a", 0, 0, 0.3975], ["P", "2b", "1/3", "2/3", 0.6582]], "relaxed_in": "r²SCAN", "starting_structure": "a calculated one from the Open Quantum Materials Database"}, "ground_state": {"method": "r²SCAN", "program": "dft", "energy_above_hull_meV_per_atom": 0, "magnetic_order": "none"}, "notes_on_the_results": {"notes": ["The free electrons' plasma energy is 2.38 eV (2.3 across c and 2.5 along c). The mean ε₁ first rises through zero at 0.24 eV, but with an ε₂ of 99 that is too damped to count as a plasmon. The lowest zero that is sharp, or has little loss, is the plasmon at 21.74 eV.", "The mean ε₂ of the transitions between bands is already over 1 at 0.3 eV, the lowest energy that is looked at, so no onset is given. A clear window, in which it stays under 1 just above the plasmon, is looked for only where the plasmon lies under 5 eV.", "At 633 nm, by axis, ε is 6.9 + 20i across c and −3.9 + 23i along c. Depending on the polarisation, it reflects 50% across c and 59% along c, a contrast of 10 points by the unrounded values.", "The absorption of a small sphere of it in water has no strong, clear peak between 0.5 and 5 eV, but rises to 40 μm² per μm³ by 5 eV. The sphere's plasmon needs ε₁ near −3.5 and a small ε₂.", "From 1.28 eV to 2.98 eV, ε₁ is negative for one polarisation and positive for another, and that is the widest of several such stretches. But to count as hyperbolic it has to be larger in size than ε₂ in both, and no such range is 0.05 eV wide. Within that stretch it comes nearest at 1.80 eV, where ε is 8.4 + 20i across c and −6.0 + 27i along c."]}, "run_times": {"this_property": ["r²SCAN single point with independent-particle optics (8 atoms, 784 k-points, 51 empty bands): 33 min on 4 vCPUs (AMD EPYC)."]}}